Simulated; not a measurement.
{"formula": "Y3MnIn3Ge2", "space_group": "P-62m", "property": "magnetic ground state among collinear orders", "method": {"name": "r²SCAN", "program": "dft", "known_error": "On metals of V to Ni other than oxides and halides in our tests, it told rightly whether a magnet has a net moment or is an antiferromagnet in 82 of 96, made strong magnets' net moments 14% too large on average, and gave moments to 13 of 22 that have no magnetic order. Its competing phases and elements may have used any of our builds. Put on one zero, their energies agreed within 0.13 meV per atom in nine of ten, but about one magnetic run in fifty ended in another state."}, "notes": ["The moments are spins alone, and a site's is that within a sphere whose radius is about 0.4 of its atom's shortest bond.", "Plain r²SCAN's moments in the antiferromagnetic metals that we tested were about right where the measured ones are large, but 1 to 2 μB too high where those are about 2 μB or less. Plain r²SCAN also gives moments, small or large, to many metals that have no magnetic order."], "caution": "Some of these results are doubtful; see the notes after them.", "structure": {"cell": {"a": 7.402, "c": 4.241}, "sites": [["Y", "3f", 0.4108, 0, 0], ["Mn", "1a", 0, 0, 0], ["In", "3g", 0.7542, 0, 0.5], ["Ge", "2d", "1/3", "2/3", 0.5]], "relaxed_in": "r²SCAN", "starting_structure": "a calculated one from the Alexandria database"}, "values": {"magnetic_order": "antiferromagnetic", "kind_of_order_is_decided_in_this_method": true, "net_moment_μB_per_formula_unit": 0.0, "site_moments_μB": {"Y": [0.04, -0.04], "Mn": [3.61, -3.61]}, "list_of_orders": [{"order": "the ground state's order (spins opposed in all of the Mn–Mn pairs at 4.29 Å and none at 7.37 Å)", "energy_meV_per_magnetic_atom": -244}, {"order": "spins opposed in all of the Mn–Mn pairs at 4.29 Å and 2/3 at 7.37 Å", "energy_meV_per_magnetic_atom": -221}, {"order": "parallel spins", "energy_meV_per_magnetic_atom": 0}, {"order": "spins opposed in none of the Mn–Mn pairs at 4.29 Å and 2/3 at 7.37 Å", "energy_meV_per_magnetic_atom": 2.9}]}, "ground_state": {"method": "r²SCAN", "program": "dft", "energy_above_hull_meV_per_atom": 47}, "notes_on_the_results": {"notes": ["By their coarse meshes of k-points, the list's energies can be several meV off.", "Spins are opposed in all of the Mn–Mn pairs at 4.24 Å. The spins form alternating (001) layers, 4.2 Å apart.", "This is the lowest state found from four collinear starts. The list's distances and energies, per Mn, are from rougher runs with fewer k-points, on the structure relaxed from parallel spins. With the two compared states relaxed and with the full k-points, this state lies 251 meV per Mn below parallel spins."]}}